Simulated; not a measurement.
{"formula": "Ca5Sn2P6", "space_group": "Pbam", "property": "spin–orbit splittings at the band edges", "method": {"name": "r²SCAN with spin–orbit coupling", "program": "dft", "known_error": "In our tests on 11 semiconductors with no atom heavier than tellurium, r²SCAN's split-off energies were typically 5% under the measured ones (in Carrier and Wei, arXiv:cond-mat/0403409), while its gaps are usually too narrow, and its spin splittings have had only one test against measurement (Sakano et al., arXiv:1205.3005)."}, "notes": ["The bands, and so the gap, were made self-consistent with spin–orbit coupling, with no atom moved.", "The crystal has an inversion, which with time reversal keeps every level twofold, so no band's spins are split.", "Coordinates of k are in the reciprocal axes of the conventional cell."], "values": {"r²SCAN_gap_without_the_coupling_eV": 0.85, "r²SCAN_gap_with_the_coupling_eV": 0.85, "valence_top_at": "near k = (0, 0, 0.14)", "conduction_bottom_at": "Γ", "valence_spin_splitting_meV": 0, "valence_spin_splitting_coefficient_α_eV_Å": 0, "conduction_spin_splitting_meV": 0, "conduction_spin_splitting_coefficient_α_eV_Å": 0}, "structure": {"cell": {"a": 11.554, "b": 13.368, "c": 4.018}, "sites": [["Ca", "2a", 0, 0, 0], ["Ca", "4g", 0.1196, 0.2385, 0], ["Ca", "4g", 0.125, 0.57, 0], ["Sn", "4h", 0.2162, 0.8946, 0.5], ["P", "4g", 0.1305, 0.803, 0], ["P", "4h", 0.0694, 0.3871, 0.5], ["P", "4h", 0.1699, 0.0786, 0.5]], "relaxed_in": "r²SCAN", "starting_structure": "a calculated one from the Open Quantum Materials Database"}, "ground_state": {"method": "r²SCAN", "program": "dft", "energy_above_hull_meV_per_atom": 2, "magnetic_order": "none"}, "notes_on_the_results": {"notes": ["Without the coupling, neither edge is a threefold level that lies clear of the other bands, so no split-off energy is given.", "The remaining notes are on the crystal's structure and ground state.", "At its size, the gap in r²SCAN is typically 20 to 40% too narrow, by our tests, and can be under half the real one."]}, "run_times": {"this_property": ["r²SCAN+SOC single point with band energies (26 atoms, 24 k-points, with a search for the band edges over many further k-points): 37 s on 16 vCPUs (AMD EPYC)."]}}